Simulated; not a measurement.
{"formula": "HfSnBr6", "space_group": "P-31c", "property": "one free layer's structure and bands, and the energy to peel it off the crystal", "method": {"name": "r²SCAN+rVV10, with HSE06 for the gap that is marked so", "program": "dft", "known_error": "In our tests its exfoliation energies lay within the wide scatter of measurements for three crystals and 35% under the one measurement for a fourth, the gaps of 11 monolayers were on average a fifth narrower than tunnelling spectra give on a substrate (which itself narrows them), and the ionisation energies of three dichalcogenides were within 0.15 eV of the usual values on a substrate, so that with the narrow gaps their affinities came out 0.4 to 0.6 eV too large, while wide-gap BN's ionisation energy was 1.5 eV too small. Those tests were all without HSE06."}, "notes": ["The layer's other figures leave out spin–orbit coupling.", "The shortest contact between the crystal's layers is Br–Br.", "The layer was relaxed with about 14 Å of vacuum between its images, keeping its symmetry, and wasn't tested for distortions or unstable vibrations. Its cell is converged to about 0.3% by its stress, with any steps made between relaxations in fixed cells.", "The space group and the ground state are the bulk crystal's, as are the sizes of the errors in the later notes, though their warnings about the method hold for the layer too.", "The remaining notes are on the crystal's structure and ground state.", "The gap of a halide in r²SCAN+rVV10 is typically 25 to 35% too narrow, by our tests.", "With spin–orbit coupling a gap in r²SCAN+rVV10 is usually too narrow, so it needn't be nearer the real one than the gap without."], "caution": "Some of these results are doubtful; see the notes after them.", "values": {"exfoliation_energy_meV_per_Å2": 11.0, "exfoliation_energy_meV_per_atom": 60, "layer_band_gap_eV": 2.97, "layer_gap_is_direct": true, "layer_valence_top_at": "a point 0.4 of the way from Γ to K", "layer_conduction_bottom_at": "a point 0.4 of the way from Γ to K", "layer_band_gap_hse06_eV": 3.61, "layer_band_gap_with_spin_orbit_eV": 2.83, "layer_ionisation_energy_eV": 6.62, "layer_electron_affinity_eV": 3.65, "layer_magnetic_order": "none", "layer_thickness_between_outermost_nuclei_Å": 3.05, "layer_strain_when_freed_percent": 0.2, "layer_spacing_in_the_crystal_Å": 6.12, "shortest_contact_between_layers_Å": 3.74}, "structure": {"free_layer": {"layer_group_in_its_standard_setting": "p312", "cell": {"a": 7.107, "b": 7.107, "gamma": 120.0}, "columns": ["element", "x", "y", "height_Å"], "atoms": [["Hf", 0.0, 0.0, 0.0], ["Sn", 0.3333, 0.6667, 0.0], ["Br", 0.3005, 0.2975, -1.527], ["Br", 0.7025, 0.0031, -1.527], ["Br", 0.9969, 0.6995, -1.527], ["Br", 0.3005, 0.0031, 1.527], ["Br", 0.7025, 0.6995, 1.527], ["Br", 0.9969, 0.2975, 1.527]], "relaxed_in": "r²SCAN+rVV10"}, "bulk_crystal": {"cell": {"a": 7.094, "c": 12.248}, "sites": [["Hf", "2c", "1/3", "2/3", 0.25], ["Sn", "2a", 0, 0, 0.25], ["Br", "12i", 0.0317, 0.3686, 0.1255]], "relaxed_in": "r²SCAN+rVV10", "starting_structure": "a guess, made by putting other elements into another crystal's structure, and relaxing or resizing it with learned potentials"}}, "ground_state": {"method": "r²SCAN+rVV10", "program": "dft", "energy_above_hull_meV_per_atom": 0, "magnetic_order": "none"}, "notes_on_the_results": {"notes": ["Where the edges lie is less sure than the gap, since other valleys may come close.", "In HSE06, by the DFT code, at the same positions and without spin–orbit coupling, the layer's gap is 3.61 eV, direct or nearly so. The crystal's gap in HSE06 is 3.44 eV.", "In the DFT code's r²SCAN+rVV10, the layer's gap is 2.83 eV with spin–orbit coupling and 2.97 eV without."]}, "run_times": {"this_property": ["r²SCAN+rVV10 single point, 8 runs: from 14 s (8 atoms, 16 k-points, cell with vacuum) to 47 s (16 atoms, 48 k-points) on 4 vCPUs (Intel Xeon), summing to 3.9 min.", "r²SCAN+rVV10 single point, 2 runs (16 atoms, 48 k-points): 9 s each on 16 vCPUs (AMD EPYC).", "r²SCAN+rVV10 relaxation in a fixed cell, 3 runs (8 atoms, 16 k-points, cell with vacuum, 4 steps): 25 to 29 s each on 4 vCPUs (Intel Xeon), summing to 79 s.", "r²SCAN+rVV10 single point with band energies, 4 runs (8 atoms, cell with vacuum): from 7 s (16 k-points, bands at 29 k-points) to 15 s (12 k-points, bands at 29 k-points) on 16 vCPUs, summing to 44 s.", "r²SCAN+rVV10 single point with band energies, 2 runs (8 atoms, cell with vacuum): 28 s (16 k-points, bands at 12 k-points) and 41 s (12 k-points, bands at 24 k-points) on 4 vCPUs (Intel Xeon).", "HSE06 single point with band energies, 2 runs (bands at 4 k-points): 34 s (8 atoms, 12 k-points, cell with vacuum) and 34 s (16 atoms, 32 k-points) on 16 vCPUs (AMD EPYC).", "r²SCAN+rVV10+SOC single point with band energies, 2 runs (8 atoms, 12 k-points, cell with vacuum): 10 s (bands at 14 k-points) and 12 s (with a search for the band edges over many further k-points) on 16 vCPUs (AMD EPYC).", "Together these used 66 vCPU-minutes."]}}